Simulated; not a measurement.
{"formula": "V2Co3Pt4", "space_group": "C2/m", "property": "Bader charges", "method": {"name": "r²SCAN, with Bader's analysis of the density", "program": "our DFT code", "known_error": "In our tests on over 100 crystals, our DFT code's and VASP's mean charges of an element differed by 0.01 e in the median, and by about 0.3 e at most, in perchlorates, where our DFT code's match a calculation with all the electrons."}, "notes": ["Sites are numbered by element in the order of the structure's list, and are given only where an element's atoms differ by 0.05 e or more.", "A Bader charge is not an oxidation state: in a salt it's usually smaller, and in an alloy it also counts how the atoms share the space.", "Our own script averages the atoms' charges, and gives any maximum of the density on a bond between two like atoms of a non-metal or metalloid to those atoms.", "Electrons between the atoms, as in an electride, count as an atom's unless the density has a maximum there.", "The values leave out spin–orbit coupling.", "The remaining notes are on the crystal's structure and ground state.", "r²SCAN puts the magnetic metals Cr, Fe and Co too low in energy beside many of their compounds, so one that has been made can seem unstable, most of all where that element is among its competing phases.", "r²SCAN can give a metal moments that are too large, or that the real one lacks, and can choose the wrong order."], "values": {"mean_charges_e": {"V": 1.3, "Co": 0.26, "Pt": -0.84}, "charges_of_unlike_sites_e": {"Co1": 0.41, "Co2": 0.18, "Pt1": -0.88, "Pt2": -0.8}, "mean_basin_volumes_Å3": {"V": 9.2, "Co": 10.8, "Pt": 17.4}}, "structure": {"cell": {"a": 8.423, "b": 3.828, "c": 7.907, "beta": 109.03}, "sites": [["V", "4i", 0.3236, 0, 0.7638], ["Co", "2a", 0, 0, 0], ["Co", "4i", 0.3396, 0, 0.449], ["Pt", "4i", 0.0131, 0, 0.3333], ["Pt", "4i", 0.336, 0, 0.111]], "relaxed_in": "r²SCAN", "starting_structure": "a calculated one from the Alexandria database"}, "ground_state": {"method": "r²SCAN", "program": "our DFT code", "energy_above_hull_meV_per_atom": 56, "magnetic_order": "ferrimagnetic"}, "run_times": {"this_property": ["Our DFT code, r²SCAN single point with Bader charges (9 atoms, 756 k-points, spin-polarised): 48 s on 16 vCPUs (AMD EPYC)."]}}